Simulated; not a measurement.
{"formula": "CuInSe2", "space_group": "I-42d", "property": "relaxed structure and ground state", "method": {"name": "LDA", "program": "dft", "in_general": "The crystal is relaxed with density functional theory in a plane-wave PAW code, using LDA, the local density approximation, with spin. DFT starts from a learned potential's guess (PET-MAD or PET-OMat) where that lies near the starting structure, and from the starting structure too where the guess goes far. A few collinear magnetic orders are tried wherever a moment survives, and the relaxation keeps the starting symmetry unless such an order lowers it. All this is at 0 K, for perfectly ordered crystals, without zero-point energy, spin–orbit coupling, a Hubbard U or long-range dispersion forces.", "caveats": ["Its PAW files were made for PBE, and in tests two programs' LDA formation energies typically differed by 0.01 eV per atom, and by 0.02 in oxides."]}, "structure": {"cell": {"a": 5.701, "c": 11.466}, "sites": [["Cu", "4a", 0, 0, 0], ["In", "4b", 0, 0, 0.5], ["Se", "8d", 0.2147, 0.25, 0.125]], "relaxed_in": "LDA", "starting_structure": "a measured one from the Crystallography Open Database", "before_relaxation": {"space_group": "I-42d", "cell": {"a": 5.784, "c": 11.621}, "sites": [["Cu", "4a", 0, 0, 0], ["In", "4b", 0, 0, 0.5], ["Se", "8d", 0.2274, 0.25, 0.125]]}}, "values": {"volume_Å3_per_atom": 23.29, "density_g_per_cm3": 5.99, "formation_energy_eV_per_atom": -0.402, "band_gap_eV": 0.0, "magnetic_order": "none"}, "measured": ["Measured at 293 K: a = 5.784 Å and c = 11.621 Å (Souilah et al., Journal of Solid State Chemistry, 2010; COD 1563481). The relaxed volume is 4.2% smaller. In the measured cell, the relaxed fractional coordinates put every atom within 0.08 Å of its measured place."], "notes_on_the_results": {"notes": ["Relaxed CuInSe₂: space group I-42d, 8 atoms in the primitive cell, 23.29 Å³ per atom, 5.99 g/cm³", "Neighbours: Cu has 4 Se at 2.36 Å [CuSe₄ tetrahedron, angles 105 to 112°]. In has 4 Se at 2.59 Å [InSe₄ tetrahedron]. Se has 2 Cu at 2.36 Å and 2 In at 2.59 Å.", "Formation energy: −0.402 eV per atom, from fcc Cu (space group Fm-3m), tetragonal In (space group I4/mmm) and trigonal Se (space group P3_121).", "Magnetism: no moments. No lower state came from starting with parallel spins.", "Band gap (LDA): none, or under 0.05 eV, as the valence and conduction bands touch or nearly do. The density of states at the Fermi level, averaged over about 0.1 eV, is under 0.02 per eV per atom."]}, "run_times": {"this_calculation": ["LDA single point, 5 runs (8 atoms): from 9 s (200 k-points, light settings) to 60 s (200 k-points, spin-polarised, light settings) on 4 vCPUs (Intel Xeon), summing to 1.8 min.", "LDA relaxation (8 atoms, 200 k-points, 5 steps): 1.7 min on 4 vCPUs (Intel Xeon).", "LDA single point with band energies, 2 runs (8 atoms, 245 k-points): 20 s (bands at 3 k-points) and 27 s (bands at 105 k-points) on 4 vCPUs (Intel Xeon).", "LDA single point with band energies (8 atoms, 245 k-points, bands at 392 k-points): 26 s on 16 vCPUs (AMD EPYC).", "Together these used 24 vCPU-minutes."]}}